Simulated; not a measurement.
{"title": "On NiCl₂(10-14) with one added NiCl₂ unit, one Ni atom takes 1 I in exchange for the surface's halide", "sort": "ligand exchange", "process": "A model of a step in thermal atomic layer etching. Materials and reagents are varied systematically, so this pair needn't be a known or workable etch.", "surface": "NiCl₂(10-14) with one added NiCl₂ unit. The reacting atom is the added Ni. As prepared it has 4 Cl as neighbours, of which 1 Cl is terminal. But the starting surface here is a rebuilt form that a search found, 0.07 eV below the prepared one in r²SCAN+rVV10, in which the Ni atom has moved 2.9 Å and has 4 Cl as neighbours.", "notation": "Each energy is that of its equation's right side less the left, so it's negative where energy is released. What isn't in square brackets is a gas.", "series": [{"series": "On chlorides, heavier halides and chlorinated surfaces, a metal atom takes 1 I in exchange for the surface's halide", "what_changes": "the surface", "here": "NiCl₂(10-14) with one added NiCl₂ unit"}, {"series": "On NiCl₂(10-14) with one added NiCl₂ unit, one Ni atom takes 1 of an anionic ligand in exchange for the surface's halide", "what_changes": "the ligand", "here": "I"}, {"series": "On NiCl₂(10-14) with one added NiCl₂ unit, one Ni atom takes one I after another", "what_changes": "their number", "here": 1}], "method": {"slab": "The slab was cut from the crystal, at r²SCAN+rVV10's lattice, as a stoichiometric and nonpolar one whose ending the learned potential PET-MAD chose. Both its sides were relaxed in r²SCAN+rVV10 before its lowest atoms were held. One formula unit was then put on top, in the lowest place that the potential found, as a model of a rough surface. Its ions start in high spin, all parallel. The searches for lower electronic states keep that order, and no Hubbard U is used. For this record DFT relaxed all but the 18 held atoms of the slab's 75 (Ni₂₅Cl₅₀), in a periodic cell of 12.48 by 12.48 Å at 112° (1.44 nm²) that is 30 Å high.", "dft": "Plane-wave PAW DFT in our DFT code, with a cutoff of 570 eV (around which the plane waves fade out), the Γ point alone, Gaussian smearing of 0.02 eV and a dipole correction. Each gas is one molecule in a box, at the same cutoff. Structures were converged on r²SCAN+rVV10's own forces, to 0.03 eV/Å unless a doubt says otherwise, by our optimiser, in which a learned potential only chooses the next point. Each energy is then a single point with a search for lower electronic states, magnetic ones included. The values in HSE06-D3(BJ), rev-vdW-DF2, RPBE and ωB97M-V are such single points on r²SCAN+rVV10's structures, and not those methods' own minima or saddles. RPBE has no dispersion term, so can put a state that dispersion binds, as it does a large adsorbed molecule, far too high.", "search": "Each changed surface was searched with the potential PET-MAD-S 1.6, learned from r²SCAN without spin, with D3(BJ) added, in 144 to 480 relaxations from random starts, short hot dynamics, ligands placed anew and hops of anions. That potential was shown Mg in place of Ni, and Zn for the reacting atom. The lowest forms were then annealed and ranked again by a second learned potential, for further starts. Only forms in which every ligand is whole and bonded to the reacting atom, and no other metal atom has moved by over 1.6 Å, were counted. Those counts include a deeper search, from new starts and with more moves of anions, for the surface without its Ni atom and 2 Cl. The vacancy was also searched without the limit on moves, which gained 0.1 eV at most. More starts were then made from these states' forms and their relatives' (with other ligands, or more or fewer, on this slab or a like one), and most were first relaxed and ranked with a second learned potential. Such a start led DFT to the given form of [the starting surface]. This record's counts and times leave out that ranking, and the starts that weren't kept. Molecules' shapes and spins were searched with the learned potential OrbMol-v2. DFT relaxed the lowest one or few of each, and its own lowest is given. A lower form may exist.", "crystal": "The bulk crystal is NiCl₂ in the space group R-3m, relaxed in r²SCAN+rVV10, with a 7×7×7 mesh of k-points. It starts as a ferromagnet, and its largest moment in μB ends at 1.7 in HSE06-D3(BJ), 1.5 in RPBE, 1.4 in rev-vdW-DF2, 1.6 in r²SCAN+rVV10 and 1.7 in ωB97M-V."}, "known_errors": ["This sort missed our check against the temperatures at which chlorosilanes and TiCl₄ begin to etch fluoride powders, which tests only an order. Over 17 cases, the energy of an atom's whole removal from one flat face in r²SCAN+rVV10 put 28 of 38 like pairs (74%) in the measured order, where the mark was 75% and chance gives 50%. Those cases rest on seven slabs, and no other ligand or sort of surface was tested.", "A search with twice the effort and another seed led DFT to a form of one of the changed surfaces over 0.1 eV lower in 11 of 46 repeated cases (by up to 1.33 eV). Those repeats were made without any deeper search. On halides, slabs with 1.5 to 2.1 times the atoms changed 12 cases' energies by 0.076 eV on average (2.1% of their mean size), and by at most 0.22. VASP, on the same structures and where it found the same total moments, changed 26 cases' energies by 0.035 eV on average (1.3% of their mean size), and by at most 0.18. A finer k-mesh changed 24 cases' energies by 0.007 eV on average (0.2% of their mean size), and by at most 0.08.", "With two or more ligands on the atom, one search alone can miss a far lower form. ", "Molecules and crystals passed our check of the changes between like cases, against measured or tabulated enthalpies, which include the vibrations that these energies lack. r²SCAN+rVV10's mean errors, with their shares of the enthalpies' mean size, were 0.17 eV (5%) for 19 sublimations of halides, 0.10 eV (9%) for 13 gaseous dimers and adducts, 0.31 eV (33%) for 9 gas reactions that each exchange two to four F for Cl (half of it from InF₃ alone) and 0.33 eV (35%) for 4 reactions that form gaseous acetylacetonates. In the first two groups its values mostly lie above the enthalpies. On r²SCAN+rVV10's structures the four shares were 4, 8, 50 and 52% in HSE06-D3(BJ); 11, 10, 39 and 46% in rev-vdW-DF2; 43, 42, 41 and 53% in RPBE; 4, 5, 35 and 24% in ωB97M-V.", "Energies are electronic ones, extrapolated to no smearing, with no zero-point, thermal or entropy terms and no spin–orbit coupling. They hold for this slab and coverage, and the slab's size wasn't varied for this case.", "These are differences between minima. No barrier was calculated, nor any decomposition of the ligands, and each gas is the one written molecule, though some would condense or form larger ones."], "values": [{"quantity": "energy to take up the last ligand from its acid", "definition": "[the starting surface] + HI → [the surface with 1 I on its Ni atom and 1 Cl fewer] + HCl", "eV": {"r²SCAN+rVV10": -0.25, "HSE06-D3(BJ)": -0.39, "rev-vdW-DF2": -0.41, "ωB97M-V": -0.25}}, {"quantity": "energy for the atom to leave with its ligands", "definition": "[the surface with 1 I on its Ni atom and 1 Cl fewer] → [the surface without its Ni atom and 2 Cl] + NiClI", "eV": {"r²SCAN+rVV10": 1.54, "HSE06-D3(BJ)": 1.6, "rev-vdW-DF2": 1.17, "RPBE": 0.27, "ωB97M-V": 1.56}, "agreement": "The 4 methods with dispersion agree on the sign, and span 0.43 eV, or 28% of r²SCAN+rVV10's value. RPBE, without dispersion, has the same sign as r²SCAN+rVV10."}, {"quantity": "energy for the atom to leave as its plain halide", "definition": "[the starting surface] → [the surface without its Ni atom and 2 Cl] + NiCl₂", "eV": {"r²SCAN+rVV10": 1.54, "HSE06-D3(BJ)": 1.44, "rev-vdW-DF2": 1.03, "ωB97M-V": 1.49}}, {"quantity": "energy of the whole removal from this site", "definition": "[the starting surface] + HI → [the surface without its Ni atom and 2 Cl] + NiClI + HCl", "eV": {"r²SCAN+rVV10": 1.3, "HSE06-D3(BJ)": 1.21, "rev-vdW-DF2": 0.76, "ωB97M-V": 1.32}}, {"quantity": "energy of the whole removal from the bulk crystal", "definition": "[one Ni atom's share of the bulk crystal] + HI → NiClI + HCl", "eV": {"r²SCAN+rVV10": 2.37, "HSE06-D3(BJ)": 2.33, "rev-vdW-DF2": 1.76, "RPBE": 0.61, "ωB97M-V": 2.44}, "agreement": "The 4 methods with dispersion agree on the sign, and span 0.68 eV, or 29% of r²SCAN+rVV10's value. RPBE, without dispersion, has the same sign as r²SCAN+rVV10."}], "notes": ["With 1 I, the Ni atom has moved 2.9 Å from its place in the rebuilt surface.", "In rev-vdW-DF2 a slab has next to no gap where r²SCAN+rVV10 gives it one, so those values are less sure.", "HSE06-D3(BJ)'s values are less sure, since the program warned of the surface with 1 I on its Ni atom and 1 Cl fewer (dispersion reference change).", "rev-vdW-DF2's values are less sure, since the program warned of the surface with 1 I on its Ni atom and 1 Cl fewer (lower energy magnetic state).", "RPBE's values are less sure, since the program warned of the starting surface and the surface with 1 I on its Ni atom and 1 Cl fewer (lower energy magnetic state)."], "states": {"about": "All of these are r²SCAN+rVV10's, unless a key names another method. An atom's number is its place in the cell, and a bonded neighbour is any atom within about 1.3 times the sum of the covalent radii. Atoms' moments are Hirshfeld's. A slab's gap and edges are those of the whole thin slab at its k-points, surface states and underside included, so they aren't the material's own. Where a molecule has no bound empty level, its LUMO is a state of its box. The dipole is the whole cell's, and is positive where its positive end is on top. Numbers differ from state to state. Positions are those of the reacting atom, its ligands and their bonded neighbours, or of the atoms around a vacancy, with the vacuum along +z.", "each": [{"state": "the starting surface", "formula": "Ni₂₅Cl₅₀", "other_starts_relaxed_by_dft_lie_higher_by_eV": [0.07], "bonded_neighbours_Å": {"Ni73": "Cl74 2.17, Cl75 2.17, Cl66 2.31, Cl57 2.39"}, "bonds_that_tie_it_to_the_surface_Å": {"Ni73": [2.17, 2.17, 2.31, 2.39]}, "bader_charges_e": {"Ni73": 1.08}, "moments_muB": {"cell": 50.0, "Ni73": 1.66, "sizes on the other Ni": "1.59 to 1.62"}, "gap_eV": {"r²SCAN+rVV10": 1.29, "HSE06-D3(BJ)": 3.14}, "band_edges_from_the_vacuum_eV": {"r²SCAN+rVV10": {"highest_filled": -6.88, "lowest_empty": -5.59}, "HSE06-D3(BJ)": {"highest_filled": -7.68, "lowest_empty": -4.53}}, "dipole_e_Å": -0.1, "positions_Å": "Cl57 4.58 16.04 13.82; Cl66 2.78 13.38 14.08; Ni73 3.72 14.78 15.66; Cl74 5.49 13.60 16.13; Cl75 1.97 15.98 16.12"}, {"state": "the surface with 1 I on its Ni atom and 1 Cl fewer", "formula": "Ni₂₅ICl₄₉", "other_starts_relaxed_by_dft_lie_higher_by_eV": [0.0, 0.17, 0.18, 0.2], "bonded_neighbours_Å": {"Ni73": "Cl74 2.24, Cl66 2.42, Cl61 2.42, I75 2.42"}, "bonds_that_tie_it_to_the_surface_Å": {"Ni73": [2.24, 2.42, 2.42]}, "ligands'_bonds_to_metal_atoms_Å": ["I: I75–Ni73 2.42"], "rise_from_its_starting_place_Å": -0.3, "bader_charges_e": {"Ni73": 0.93, "I75": -0.38}, "moments_muB": {"cell": 50.0, "Ni73": 1.58, "I75": 0.27, "sizes on the other Ni": "1.58 to 1.63"}, "gap_eV": {"r²SCAN+rVV10": 1.36, "HSE06-D3(BJ)": 2.7}, "band_edges_from_the_vacuum_eV": {"r²SCAN+rVV10": {"highest_filled": -6.94, "lowest_empty": -5.58}, "HSE06-D3(BJ)": {"highest_filled": -7.35, "lowest_empty": -4.64}}, "dipole_e_Å": -0.36, "positions_Å": "Cl61 5.51 11.31 13.71; Cl66 2.69 13.20 13.70; Ni73 3.85 11.88 15.37; Cl74 5.05 13.67 15.99; I75 2.77 10.28 16.82"}, {"state": "HI", "formula": "HI", "bonded_neighbours_Å": {"H1": "I2 1.61"}, "bader_charges_e": {"H1": -0.06, "I2": 0.06}}, {"state": "HCl", "formula": "HCl", "bonded_neighbours_Å": {"H1": "Cl2 1.28"}, "bader_charges_e": {"H1": 0.29, "Cl2": -0.29}}, {"state": "the surface without its Ni atom and 2 Cl", "formula": "Ni₂₄Cl₄₈", "other_starts_relaxed_by_dft_lie_higher_by_eV": [0.0], "bonded_neighbours_Å": {"Cl57": "Ni16 2.41, Ni22 2.41, Ni23 2.41", "Cl65": "Ni22 2.30, Ni23 2.30", "Ni22": "Cl64 2.30, Cl65 2.30, Cl46 2.32, Cl55 2.41, Cl57 2.41", "Ni23": "Cl60 2.30, Cl65 2.30, Cl48 2.32, Cl72 2.41, Cl57 2.41", "Cl72": "Ni19 2.41, Ni23 2.41, Ni24 2.41", "Ni24": "Cl60 2.30, Cl61 2.30, Cl58 2.32, Cl72 2.41, Cl59 2.41", "Ni19": "Cl53 2.38, Cl50 2.39, Cl51 2.39, Cl58 2.39, Cl48 2.39, Cl72 2.41"}, "moments_muB": {"cell": 48.0, "sizes on the other Ni": "1.59 to 1.62"}, "gap_eV": {"r²SCAN+rVV10": 1.77, "HSE06-D3(BJ)": 3.66}, "dipole_e_Å": -0.01, "positions_Å": "Ni19 12.09 2.51 11.15; Ni22 6.80 3.92 13.48; Ni23 9.66 1.99 13.48; Ni24 12.52 0.06 13.48; Cl57 9.17 4.35 13.55; Cl65 7.41 1.73 13.86; Cl72 12.03 2.42 13.55"}, {"state": "NiClI", "formula": "NiICl", "bonded_neighbours_Å": {"Ni1": "Cl2 2.05, I3 2.35"}, "bader_charges_e": {"Ni1": 0.81, "Cl2": -0.51, "I3": -0.3}, "moments_muB": {"molecule": 2.0, "Ni1": 1.5, "I3": 0.29, "Cl2": 0.21}, "homo_lumo_gap_eV": {"r²SCAN+rVV10": 1.8, "HSE06-D3(BJ)": 3.05}, "positions_Å": "Ni1 8.01 8.13 8.08; Cl2 8.09 9.86 9.18; I3 7.92 6.14 6.82"}, {"state": "NiCl₂", "formula": "NiCl₂", "bonded_neighbours_Å": {"Ni1": "Cl3 2.04, Cl2 2.04"}, "bader_charges_e": {"Ni1": 0.99, "Cl3": -0.49}, "moments_muB": {"molecule": 2.0, "Ni1": 1.55, "Cl2": 0.22, "Cl3": 0.22}}]}, "run_times": ["r²SCAN+rVV10 relaxation in our DFT code, with the learned potential PET-MAD choosing the steps, 10 runs (72 to 75 atoms): 136 to 1,123 s each on 16 vCPUs (AMD EPYC, Intel Xeon, Intel Xeon 6975P-C).", "r²SCAN+rVV10 single point in our DFT code, with a search for lower electronic states, 10 runs (72 to 75 atoms): 109 to 591 s each on 16 vCPUs (AMD EPYC, AMD EPYC 9755, Intel Xeon, Intel Xeon 6975P-C, Intel Xeon Platinum 8259CL).", "search for low forms with the learned potential PET-MAD and D3(BJ), 5 runs (72 to 75 atoms): 591 to 1,167 s each on 16 vCPUs (AMD EPYC, Intel Xeon).", "search for low forms with the learned potential PET-MAD and D3(BJ) (75 atoms): 799 s on 32 vCPUs (AMD EPYC).", "rev-vdW-DF2 single point in our DFT code, with a search for lower electronic states, 3 runs (72 to 75 atoms): 93 to 314 s each on 16 vCPUs (AMD EPYC, AMD EPYC 9755).", "RPBE single point in our DFT code, with a search for lower electronic states, 3 runs (72 to 75 atoms): 63 to 215 s each on 16 vCPUs (AMD EPYC, AMD EPYC 9755, Intel Xeon).", "HSE06-D3(BJ) single point in our DFT code, with a search for lower electronic states, 2 runs (75 atoms): 23 to 29 s each on one H100.", "ωB97M-V single point in our DFT code, with a search for lower electronic states, 2 runs (75 atoms): 65 to 84 s each on one H100.", "anneals by molecular dynamics, and relaxations with a learned potential, and not DFT, 3 runs (72 to 75 atoms): 84 to 115 s each on one shared H100.", "search for a molecule's low forms with the learned potential OrbMol-v2, 4 runs (2 to 3 atoms): 9 to 17 s each on 8 vCPUs (AMD EPYC).", "r²SCAN+rVV10 relaxation of a molecule in our DFT code, with the learned potential OrbMol-v2 choosing the steps, 4 runs (2 to 3 atoms): 12 to 178 s each on 16 vCPUs (AMD EPYC).", "r²SCAN+rVV10 single point of a molecule in our DFT code, with a search for lower electronic states, 4 runs (2 to 3 atoms): 37 to 422 s each on 8 vCPUs (AMD EPYC, AMD EPYC 9755).", "rev-vdW-DF2 single point of a molecule in our DFT code, with a search for lower electronic states, 4 runs (2 to 3 atoms): 21 to 252 s each on 8 vCPUs (AMD EPYC, Intel Xeon).", "RPBE single point of a molecule in our DFT code, with a search for lower electronic states, 4 runs (2 to 3 atoms): 9 to 69 s each on 8 vCPUs (AMD EPYC, AMD EPYC 9755).", "HSE06-D3(BJ) single point of a molecule in our DFT code, with a search for lower electronic states, 2 runs (2 atoms): 17 to 23 s each on 8 vCPUs (AMD EPYC).", "ωB97M-V single point of a molecule in our DFT code, with a search for lower electronic states, 2 runs (2 atoms): 60 to 90 s each on 8 vCPUs (AMD EPYC).", "HSE06-D3(BJ) single point in our DFT code, with a search for lower electronic states (72 atoms): 20 s on one H200.", "ωB97M-V single point in our DFT code, with a search for lower electronic states (72 atoms): 67 s on one H200.", "HSE06-D3(BJ) single point of a molecule in our DFT code, with a search for lower electronic states (3 atoms): 78 s on 16 vCPUs (Intel Xeon).", "ωB97M-V single point of a molecule in our DFT code, with a search for lower electronic states (3 atoms): 512 s on 16 vCPUs (Intel Xeon).", "HSE06-D3(BJ) single point of a molecule in our DFT code, with a search for lower electronic states (3 atoms): 13 s on one H200.", "ωB97M-V single point of a molecule in our DFT code, with a search for lower electronic states (3 atoms): 22 s on one H200.", "r²SCAN+rVV10 single point of the bulk crystal in our DFT code, with a search for lower electronic states (3 atoms): 4 s on 16 vCPUs (AMD EPYC).", "rev-vdW-DF2 single point of the bulk crystal in our DFT code, with a search for lower electronic states (3 atoms): 5 s on 16 vCPUs (AMD EPYC).", "RPBE single point of the bulk crystal in our DFT code, with a search for lower electronic states (3 atoms): 4 s on 16 vCPUs (AMD EPYC).", "HSE06-D3(BJ) single point of the bulk crystal in our DFT code, with a search for lower electronic states (3 atoms): 46 s on 16 vCPUs (AMD EPYC).", "ωB97M-V single point of the bulk crystal in our DFT code, with a search for lower electronic states (3 atoms): 14 s on one H200."]}